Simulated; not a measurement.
{"formula": "SrLaCrO4", "space_group": "I4mm", "property": "electric field gradients and quadrupole couplings", "method": {"name": "r²SCAN+U (U = 1 eV on Cr)", "program": "dft", "known_error": "In our tests on 74 crystals, none a known magnet or with a U, 83 quadrupole couplings lay typically 10% from the measured ones, but small ones can be far off, and in four salts with nearly degenerate d orbitals Fe's Mössbauer splittings were mostly 1.6 to 3 times too large."}, "notes": ["The gradients are for atoms at rest. Vzz is the tensor's principal value of largest size. A coupling is the size of eQVzz/h, for the isotope's tabulated quadrupole moment Q (Stone, IAEA, INDC(NDS)-0833, 2021). A site's number counts its element's sites in the structure's order.", "The gradients are those of the magnetic state, whose order, uneven filling of the orbitals or slight distortion can give a site a gradient or an asymmetry that the structure's symmetry forbids. Where it makes a site's atoms differ, the largest is given. An NQR line leaves out the hyperfine field of that order, which would split it.", "The remaining notes are on the crystal's structure and ground state.", "In our tests on oxides, the gap in r²SCAN with a U missed measured ones by 0.5 eV on average, and was about as often too wide as too narrow.", "r²SCAN+U can choose the wrong magnetic order, or give one to a crystal that really has none."], "structure": {"cell": {"a": 3.871, "c": 12.416}, "sites": [["Sr", "2a", 0, 0, 0], ["La", "2a", 0, 0, 0.2824], ["Cr", "2a", 0, 0, 0.6387], ["O", "2a", 0, 0, 0.4724], ["O", "2a", 0, 0, 0.804], ["O", "4b", 0, 0.5, 0.1458]], "relaxed_in": "r²SCAN+U (U = 1 eV on Cr)", "starting_structure": "a calculated one, made by putting other elements into a structure from the Materials Project or the Crystallography Open Database and relaxing it with the learned potential PET-OMat"}, "values": {"sites": {"Sr": {"Vzz_1e21_V_per_m2": -4.35, "asymmetry": 0.0, "isotope": "87Sr", "quadrupole_coupling_size_MHz": 32.0, "highest_NQR_line_MHz": 5.34}, "La": {"Vzz_1e21_V_per_m2": -13.2, "asymmetry": 0.0, "Vzz_axis": "along c (towards a neighbouring O)", "isotope": "139La", "quadrupole_coupling_size_MHz": 65.7, "highest_NQR_line_MHz": 14.1}, "Cr": {"Vzz_1e21_V_per_m2": 3.26, "asymmetry": 0.0, "isotope": "53Cr", "quadrupole_coupling_size_MHz": 11.8, "highest_NQR_line_MHz": 5.92}, "O1": {"Vzz_1e21_V_per_m2": 1.89, "asymmetry": 0.0, "isotope": "17O", "quadrupole_coupling_size_MHz": 1.17, "highest_NQR_line_MHz": 0.351}, "O2": {"Vzz_1e21_V_per_m2": 0.94, "asymmetry": 0.0, "isotope": "17O", "quadrupole_coupling_size_MHz": 0.583, "highest_NQR_line_MHz": 0.175}, "O3": {"Vzz_1e21_V_per_m2": 4.52, "asymmetry": 0.03, "isotope": "17O", "quadrupole_coupling_size_MHz": 2.8, "highest_NQR_line_MHz": 0.84}}}, "ground_state": {"method": "r²SCAN+U", "program": "dft", "energy_above_hull_meV_per_atom": 0, "magnetic_order": "antiferromagnetic"}, "run_times": {"this_property": ["r²SCAN+U single point with electric field gradients (14 atoms, 200 k-points, spin-polarised): 9 s on 16 vCPUs (AMD EPYC)."]}}